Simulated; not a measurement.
{"formula": "KYSiS4", "space_group": "P2_1", "property": "Raman spectrum", "method": {"name": "harmonic modes at Γ, from force constants, Born charges and Raman tensors by perturbation theory in r²SCAN, with Placzek's formula for a powder's areas at 532 nm and 300 K, off resonance", "program": "The DFT code, with our own scripts for the modes, their symmetries and their areas", "known_error": "In our tests on 40 insulators, half of 110 measured Raman lines were met within 1.4%, and nine in ten within 7%; the line of largest area was the one that is measured strongest in 8 of 10 crystals (whose spectra we took from memory), and no efficiency was set against a measured one."}, "notes": ["Strongest means of largest area. Widths aren't calculated, and a narrow line may stand taller.", "Only a few kinds of bond are examined in naming a mode's motion, so it may also stretch others.", "Stability away from Γ wasn't calculated.", "The remaining notes are on the crystal's structure and ground state.", "The gap in r²SCAN is typically 20 to 30% too narrow, by our tests."], "values": {"lines_allowed_by_symmetry": 39, "strongest_line_cm-1": 408, "strongest_line_percent_of_area": 37, "strongest_line_efficiency_1e-9_per_cm_per_sr": 310, "total_efficiency_1e-9_per_cm_per_sr": 840, "lines": [{"frequency_cm-1": 71, "symmetry": "A", "area_percent_of_strongest": "<1", "kinetic_energy_and_motion": "K 87%"}, {"frequency_cm-1": 73, "symmetry": "B", "area_percent_of_strongest": 1, "kinetic_energy_and_motion": "K 87%"}, {"frequency_cm-1": 78, "symmetry": "A", "area_percent_of_strongest": 2, "kinetic_energy_and_motion": "K 82%"}, {"frequency_cm-1": 82, "symmetry": "B", "area_percent_of_strongest": 1, "kinetic_energy_and_motion": "K 84%"}, {"frequency_cm-1": 99, "symmetry": "A", "area_percent_of_strongest": 2, "kinetic_energy_and_motion": "Y 38%, S 32%, K 26%"}, {"frequency_cm-1": 102, "symmetry": "A", "area_percent_of_strongest": 2, "kinetic_energy_and_motion": "S 39%, Y 32%, K 19%"}, {"frequency_cm-1": 103, "symmetry": "B", "area_percent_of_strongest": 2, "kinetic_energy_and_motion": "S 52%, Y 32%"}, {"frequency_cm-1": 108, "symmetry": "A", "area_percent_of_strongest": 4, "kinetic_energy_and_motion": "S 64%, Y 30%"}, {"frequency_cm-1": 116, "symmetry": "A", "area_percent_of_strongest": 2, "kinetic_energy_and_motion": "Y 45%, K 29%, S 22%"}, {"frequency_cm-1": 119, "symmetry": "B", "area_percent_of_strongest": 4, "kinetic_energy_and_motion": "Y 45%, S 40%, K 15%"}, {"frequency_cm-1": 122, "symmetry": "A", "area_percent_of_strongest": 4, "kinetic_energy_and_motion": "S 67%, K 30%; turns SiS₄ groups"}, {"frequency_cm-1": 128, "symmetry": "B", "area_percent_of_strongest": 1, "kinetic_energy_and_motion": "K 79%"}, {"frequency_cm-1": 142, "symmetry": "B", "area_percent_of_strongest": 6, "kinetic_energy_and_motion": "S 81%"}, {"frequency_cm-1": 151, "symmetry": "A", "area_percent_of_strongest": 30, "kinetic_energy_and_motion": "S 69%, Si 20%; shifts SiS₄ groups"}, {"frequency_cm-1": 153, "symmetry": "B", "area_percent_of_strongest": "<1", "kinetic_energy_and_motion": "S 97%; turns SiS₄ groups"}, {"frequency_cm-1": 161, "symmetry": "A", "area_percent_of_strongest": 4, "kinetic_energy_and_motion": "S 67%, Y 23%; stretches Y–S"}, {"frequency_cm-1": 169, "symmetry": "B", "area_percent_of_strongest": "<1", "kinetic_energy_and_motion": "Y 50%, S 31%, Si 18%"}, {"frequency_cm-1": 180, "symmetry": "A", "area_percent_of_strongest": 2, "kinetic_energy_and_motion": "S 72%, Y 20%; stretches Y–S"}, {"frequency_cm-1": 184, "symmetry": "B", "area_percent_of_strongest": "<1", "kinetic_energy_and_motion": "Y 54%, S 32%; stretches Y–S"}, {"frequency_cm-1": 188, "symmetry": "B", "area_percent_of_strongest": 1, "kinetic_energy_and_motion": "S 98%; turns SiS₄ groups"}, {"frequency_cm-1": 190, "symmetry": "A", "area_percent_of_strongest": 6, "kinetic_energy_and_motion": "S 58%, Y 32%; stretches Y–S"}, {"frequency_cm-1": 206, "symmetry": "A", "area_percent_of_strongest": 3, "kinetic_energy_and_motion": "S 87%; stretches Y–S"}, {"frequency_cm-1": 223, "symmetry": "B", "area_percent_of_strongest": 14, "kinetic_energy_and_motion": "S 93%; bends SiS₄ groups"}, {"frequency_cm-1": 226, "symmetry": "A", "area_percent_of_strongest": 6, "kinetic_energy_and_motion": "S 87%; bends SiS₄ groups"}, {"frequency_cm-1": 242, "symmetry": "B", "area_percent_of_strongest": "<1", "kinetic_energy_and_motion": "S 86%; bends SiS₄ groups"}, {"frequency_cm-1": 251, "symmetry": "A", "area_percent_of_strongest": 30, "kinetic_energy_and_motion": "S 91%; bends SiS₄ groups"}, {"frequency_cm-1": 268, "symmetry": "B", "area_percent_of_strongest": 2, "kinetic_energy_and_motion": "S 90%; bends SiS₄ groups"}, {"frequency_cm-1": 276, "symmetry": "B", "area_percent_of_strongest": 3, "kinetic_energy_and_motion": "S 86%; bends SiS₄ groups"}, {"frequency_cm-1": 277, "symmetry": "A", "area_percent_of_strongest": 11, "kinetic_energy_and_motion": "S 89%; bends SiS₄ groups"}, {"frequency_cm-1": 294, "symmetry": "A", "area_percent_of_strongest": 14, "kinetic_energy_and_motion": "S 88%; bends SiS₄ groups"}, {"frequency_cm-1": 302, "symmetry": "B", "area_percent_of_strongest": "<1", "kinetic_energy_and_motion": "S 86%; bends SiS₄ groups"}, {"frequency_cm-1": 408, "symmetry": "A", "area_percent_of_strongest": 100, "kinetic_energy_and_motion": "S 100%; stretches Si–S symmetrically"}, {"frequency_cm-1": 411, "symmetry": "B", "area_percent_of_strongest": "<1", "kinetic_energy_and_motion": "S 100%; stretches Si–S symmetrically"}, {"frequency_cm-1": 505, "symmetry": "A", "area_percent_of_strongest": "<1", "kinetic_energy_and_motion": "Si 61%, S 39%; stretches Si–S antisymmetrically"}, {"frequency_cm-1": 509, "symmetry": "B", "area_percent_of_strongest": "<1", "kinetic_energy_and_motion": "Si 61%, S 38%; stretches Si–S antisymmetrically"}, {"frequency_cm-1": 537, "symmetry": "A", "area_percent_of_strongest": "<1", "kinetic_energy_and_motion": "Si 62%, S 37%; stretches Si–S antisymmetrically"}, {"frequency_cm-1": 544, "symmetry": "B", "area_percent_of_strongest": "<1", "kinetic_energy_and_motion": "Si 62%, S 37%; stretches Si–S antisymmetrically"}, {"frequency_cm-1": 563, "symmetry": "B", "area_percent_of_strongest": "<1", "kinetic_energy_and_motion": "Si 66%, S 34%; stretches Si–S antisymmetrically"}, {"frequency_cm-1": 565, "symmetry": "A", "area_percent_of_strongest": 8, "kinetic_energy_and_motion": "Si 66%, S 33%; stretches Si–S antisymmetrically"}], "optical_modes_by_where_symmetry_allows_them": {"Raman and infrared": "20A + 19B"}, "mean_electronic_permittivity": 4.24}, "structure": {"cell": {"a": 6.408, "b": 6.622, "c": 8.594, "beta": 107.49}, "sites": [["K", "2a", 0.232, 0, 0.4353], ["Y", "2a", 0.2702, 0.0217, 0.9499], ["Si", "2a", 0.2785, 0.4846, 0.1751], ["S", "2a", 0.0791, 0.4311, 0.9324], ["S", "2a", 0.0816, 0.4856, 0.3308], ["S", "2a", 0.4759, 0.7489, 0.2018], ["S", "2a", 0.4814, 0.7526, 0.7783]], "relaxed_in": "r²SCAN", "starting_structure": "a calculated one from the Materials Project"}, "ground_state": {"method": "r²SCAN", "program": "dft", "energy_above_hull_meV_per_atom": 0, "magnetic_order": "none"}, "notes_on_the_results": {"notes": ["In the vibration at 408 cm⁻¹, with the largest move of an atom taken as 0.1 Å, the first-order changes of length include +0.09 to +0.10 Å for Si–S (2.10 to 2.13 Å long, and changing most at 2.12), −0.05 to +0.02 Å for Y–S (2.77 to 2.96 Å long, and changing most at 2.82) and −0.10 to +0.03 Å for K–S (3.22 to 3.58 Å long, and changing most at 3.22).", "For the three strongest lines, the sites with at least 15% of the kinetic energy are: S1 (27%), S3 (26%), S2 (24%) and S4 (22%) in the A line at 408 cm⁻¹; S1 (35%), S2 (31%) and S4 (19%) in the A line at 251 cm⁻¹; S3 (29%), S1 (20%) and Si (20%) in the A line at 151 cm⁻¹. An element's sites are numbered in the structure's order.", "Polar modes are given at their transverse frequencies, with only the Raman area that is scattered within about 15 cm⁻¹ of those. Their longitudinal and oblique waves scatter at other frequencies, up to 594 cm⁻¹, and are left out of the lines, the total and the shares."]}, "run_times": {"this_property": ["r²SCAN DFPT Γ-point phonons, permittivity and Born charges with their ground state (14 atoms, 30 k-points, further k-points of its own for the field's response): 45 s on 16 vCPUs (AMD EPYC).", "r²SCAN DFPT Raman tensors and χ⁽²⁾ with their ground state (14 atoms, 18 k-points, 100-point k-mesh for the density and further k-points of its own for the field's response): 1.8 min on 16 vCPUs (AMD EPYC).", "Together these used 40 vCPU-minutes."]}}